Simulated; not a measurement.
{"formula": "C13H9MnNO5", "space_group": "Imma", "property": "surface energy and band edges", "of": {"face": "(1 0 0)", "termination": "2 H, with half a plane of Mn at 0.34 Å and 2 C at 0.93 Å beneath it as cut"}, "method": {"name": "r²SCAN+rVV10 on a slab, with HSE06 for the band edges that are marked so", "program": "dft"}, "notes": ["The cut isn't flat, but goes round some atoms.", "The cut breaks 3.3 Mn–O (2.13 Å) bonds per nm², for the two new faces together.", "The slab is bare and stoichiometric. A learned potential (PET-OMat) chose its cut and starting positions, from which r²SCAN+rVV10 relaxed it, with its middle held.", "The remaining notes are on the crystal's structure and ground state.", "Without a U, the gap in r²SCAN+rVV10 of a compound with moments on an open d shell can be several times too narrow.", "r²SCAN+rVV10 can choose the wrong magnetic order, or give one to a crystal that really has none."], "caution": "Some of these results are doubtful; see the notes after them.", "structure": {"cell": {"a": 7.184, "b": 19.56, "c": 9.202}, "sites": [["N", "4e", 0, 0.25, 0.5176], ["H", "4e", 0, 0.25, 0.9331], ["H", "8h", 0, 0.1455, 0.5191], ["H", "8h", 0, 0.14, 0.7937], ["H", "16j", 0.2033, 0.0605, 0.455], ["Mn", "4c", 0.25, 0.25, 0.25], ["C", "4e", 0, 0.25, 0.8157], ["C", "8h", 0, 0.0678, 0.0483], ["C", "8h", 0, 0.1413, 0.0957], ["C", "8h", 0, 0.1897, 0.5889], ["C", "8h", 0, 0.1889, 0.7385], ["C", "16j", 0.1677, 0.0335, 0.0242], ["O", "4e", 0, 0.25, 0.3736], ["O", "16j", 0.156, 0.1699, 0.1118]], "relaxed_in": "r²SCAN+rVV10", "starting_structure": "a measured one from the Crystallography Open Database", "slab": {"atoms": 290, "thickness_A": 18.0, "surface_cell": {"a": 9.2, "b": 19.56, "gamma": 90.0}}}, "values": {"surface_energy_J_per_m2": null, "ionisation_energy_eV": null, "electron_affinity_eV": null}, "ground_state": {"method": "r²SCAN+rVV10", "program": "dft", "energy_above_hull_meV_per_atom": 252, "magnetic_order": "antiferromagnetic"}, "notes_on_the_results": {"notes": ["The slab, or the cell that it's set against, may not have kept the crystal's state of spins and orbitals, since the slab has under a quarter of that cell's gap. So its figures are unreliable, and none is given as a value."], "on_the_method": {"known_error": "None applies, since it gives no value."}}, "run_times": {"this_property": ["The learned potential PET-OMat, first guess at the structure, which DFT may not use (58 atoms): 18 s on 4 vCPUs (AMD EPYC).", "The learned potential PET-OMat, screening and relaxations of candidate slabs, 10 runs: from 9 s (at most 96 atoms) to 15 min (at most 200 atoms, 11 faces) on 16 vCPUs (AMD EPYC), summing to 56 min.", "r²SCAN+rVV10 single point, 23 runs (spin-polarised): from 15 s (58 atoms, 20 k-points) to 10 min (290 atoms, 6 k-points, cell with vacuum) on 16 vCPUs (AMD EPYC), summing to 76 min.", "r²SCAN+rVV10 single point, 4 runs (spin-polarised, cell with vacuum): from 8.1 min (290 atoms, 18 k-points) to 29 min (174 atoms, 64 k-points) on 32 vCPUs, summing to 66 min.", "r²SCAN+rVV10 relaxation in a fixed cell, 6 runs (spin-polarised, cell with vacuum): from 2.5 min (116 atoms, 4 k-points, 10 steps) to 20 min (174 atoms, 4 k-points, 23 steps) on 16 vCPUs (AMD EPYC), summing to 71 min.", "r²SCAN+rVV10 relaxation in a fixed cell (290 atoms, 8 k-points, spin-polarised, cell with vacuum, 21 steps): 17 min on 32 vCPUs (AMD EPYC).", "r²SCAN+rVV10 single point with band energies, 3 runs (spin-polarised): from 15 s (58 atoms, 16 k-points, bands at 1 k-point) to 19 min (290 atoms, 6 k-points, bands at 14 k-points, cell with vacuum) on 16 vCPUs (AMD EPYC), summing to 23 min.", "r²SCAN+rVV10 single point with band energies (290 atoms, 18 k-points, bands at 9 k-points, spin-polarised, cell with vacuum): 11 min on 32 vCPUs (AMD EPYC).", "HSE06 single point with band energies (58 atoms, 16 k-points, bands at 2 k-points, spin-polarised): 54 s on 32 vCPUs (AMD EPYC).", "HSE06 single point (116 atoms, 4 k-points, spin-polarised, cell with vacuum): 4.1 min on 16 vCPUs (AMD EPYC).", "HSE06 single point (174 atoms, 6 k-points, spin-polarised, cell with vacuum): 23 min on 32 vCPUs (Intel Xeon).", "Together these used 124 vCPU-hours.", "These runs were for 7 cuts of its faces together."]}}